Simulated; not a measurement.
{"material": "amorphous SiO₂/largely crystalline HfO₂ with an oxide layer of 50% Be and 50% Ra", "family": "dipole layers between amorphous silica and largely crystalline hafnia", "design": {"dopant": "Ra", "codopant": "Be", "share": 50}, "added_cations_1e14_per_cm2": {"Be": 3.63, "Ra": 3.63}, "method": "Learned potentials made this structure. NEP89 quenched the two films, and PET-MAD relaxed them, and then, with every mass set to 25 u, melted the middle of the stack at 5000 K, held it at 3200 K for 4.5 ps, cooled it to 1400 K in 9 ps and then to 100 K, and relaxed it. r²SCAN at 500 eV (PAW, Γ point, dipole correction) then relaxed it for up to 12 steps, towards 0.12 eV/Å. Atoms tagged 0 stayed where the potentials put them, and those tagged 2 moved as one body. The undoped stacks' and crystalline oxides' values were calculated beforehand in the DFT code, with the same PAW files. A threshold shift is the vacuum step of a blank, which is the same stack with a layer of HfO₂, less this stack's.", "check_against_measurements": "This method missed its check: for six elements, differences between mean shifts were 0.32 V off, where 0.25 was allowed and predicting no change gives 0.44. That supports a large change's direction, and not its size. The other quantities are unchecked. No measured shift was compared for Be. No measured shift was compared for Ra.", "limits": "There is no silicon channel, gate metal or fixed charge, and the layer was put at the interface by hand. The potentials have no explicit long-range electrostatics. PET-MAD's energies favour large dipoles more than r²SCAN's do, so it probably exaggerates differences between layers. The slab's free faces can set its gap. The melt's height is fixed by an assumed volume for each oxide, which the added thickness mostly repeats.", "note": "This is one small glass. Its step scatters from glass to glass by 0.6 to 1.2 V, depending on the layer, so only the mean of many is a prediction. A state's shares are as the DFT code divides it among the atoms, and another division would give other shares.", "zero_of_the_shifts": "The blank only adds HfO₂ to HfO₂, which should shift nothing, yet its vacuum step lies 0.26 ± 0.05 V from that of the stack with no layer, for an unknown cause. So the zero of these shifts is unsure by about that much, and those from the blank were mostly more negative than the measured ones.", "threshold_shift_of_all_cells_V": {"mean": -0.628, "standard_error": 0.077, "cells": 128, "mean_from_the_stack_with_no_layer": -0.363}, "r2SCAN": {"vacuum_step_hafnia_less_silica_eV": -1.099, "slab_gap_eV": 4.145, "highest_filled_state_shares": {"Si": 0.0, "O": 0.93, "Hf": 0.05, "Be": 0.01, "Ra": 0.01}, "lowest_empty_state_shares": {"Si": 0.0, "O": 0.42, "Hf": 0.56, "Be": 0.01, "Ra": 0.01}, "threshold_shift_V": -0.528, "largest_force_left_eV_per_angstrom": 0.098, "dopants": {"Be": {"effective_coordination_number": 3.36, "oxygen_bond_angstrom": 1.589, "share_of_its_oxygens_on_Si": 0.29, "share_of_its_oxygens_on_Hf": 0.71}, "Ra": {"effective_coordination_number": 6.72, "oxygen_bond_angstrom": 2.906, "share_of_its_oxygens_on_Si": 0.46, "share_of_its_oxygens_on_Hf": 0.65}}, "Si_O_Si_bridges": 44, "oxygens_on_one_Si": 8, "O_O_bonds": 0}, "structure_from_the_learned_potentials": {"cell_angstrom": [10.5, 10.5, 29.0], "elements": "Si Si O O Si O O Si O Si Si Si O O O O Si Si O O O O Si O O O O O Si O Si O O O O O Si O Si O Si O O O O O O O O O Si O Si Si Si Si O Si O O O O O Si Si O O O O O O Si O O O O O O Hf O O O O O Hf O O Hf O Hf O O Hf O O O Hf Hf O Hf Hf O O Hf O O O O Hf Hf O Hf Hf Hf O O O O Hf O O O O O O O Hf O Hf Hf O O Hf O O O O Hf Hf Hf O Hf O O O O O O O Be Be Ra Be Be Ra Ra O O Ra O", "tags": "1001111011100101110100101010010110101001110001111110100011100001001110101122122121122222211111211212222112122221212111122211111121222121212111221111111111111111", "positions_angstrom": [[9.237, 3.712, 11.734], [10.06, 7.42, 6.35], [2.42, 7.739, 7.488], [3.704, 7.893, 9.734], [7.167, 8.187, 13.483], [0.876, 3.356, 9.666], [6.498, 4.969, 10.565], [6.4, 3.985, 6.896], [5.559, 9.82, 10.403], [3.994, 2.416, 12.524], [7.582, 1.445, 12.671], [7.18, 6.887, 6.043], [9.618, 8.591, 7.402], [6.428, 1.581, 13.804], [2.889, 2.609, 8.412], [0.86, 9.173, 9.805], [1.351, 2.503, 10.968], [7.773, 4.784, 9.578], [6.654, 5.325, 5.954], [9.973, 7.748, 11.582], [2.307, 5.9, 5.692], [6.117, 7.909, 5.313], [5.026, 4.844, 11.173], [0.992, 3.598, 6.886], [4.107, 4.268, 10.023], [8.722, 7.001, 5.484], [8.575, 8.768, 14.161], [6.251, 1.048, 8.46], [8.091, 9.01, 7.766], [8.72, 3.629, 10.218], [3.432, 8.661, 8.338], [4.454, 0.92, 12.066], [6.486, 7.26, 14.587], [0.709, 1.144, 8.334], [0.119, 2.895, 11.995], [4.889, 4.062, 7.466], [8.829, 6.696, 11.391], [2.571, 5.163, 8.167], [4.986, 8.916, 5.938], [1.923, 7.281, 11.593], [1.471, 0.025, 9.271], [0.571, 9.926, 14.367], [0.806, 8.001, 5.446], [0.138, 6.085, 7.11], [6.625, 2.439, 6.315], [6.276, 9.489, 12.96], [7.223, 1.131, 11.079], [9.321, 5.28, 12.204], [1.659, 0.959, 10.637], [8.542, 6.204, 9.857], [3.472, 7.517, 11.275], [2.778, 10.134, 8.331], [9.461, 10.161, 14.24], [1.266, 2.675, 8.221], [3.678, 4.028, 8.532], [6.469, 0.862, 6.835], [4.41, 6.233, 11.727], [5.049, 9.906, 11.934], [8.159, 3.01, 12.713], [7.447, 4.266, 8.095], [7.717, 10.283, 6.779], [4.834, 8.659, 7.544], [3.55, 8.438, 5.251], [6.768, 0.207, 9.784], [1.484, 5.181, 6.941], [7.299, 7.582, 7.529], [2.641, 2.97, 11.813], [7.883, 9.627, 9.267], [8.913, 0.54, 12.967], [5.354, 0.035, 5.91], [3.919, 8.79, 12.194], [2.321, 7.546, 5.873], [10.344, 0.786, 19.916], [4.354, 2.736, 16.548], [3.62, 4.418, 23.698], [6.066, 7.913, 23.745], [5.36, 2.508, 19.228], [6.386, 6.161, 21.933], [7.502, 0.913, 22.213], [2.401, 7.782, 20.096], [3.665, 6.158, 21.737], [8.18, 10.148, 17.894], [2.523, 0.755, 20.017], [8.919, 9.66, 21.736], [7.503, 4.412, 22.219], [8.873, 7.913, 23.694], [3.619, 0.914, 23.688], [2.254, 7.91, 22.215], [6.061, 0.908, 23.738], [3.049, 4.268, 17.085], [5.195, 10.305, 18.674], [2.558, 6.009, 18.131], [6.571, 1.185, 18.465], [7.728, 8.032, 20.037], [8.867, 0.915, 23.69], [7.818, 1.046, 20.094], [1.213, 7.457, 18.27], [10.167, 6.16, 23.322], [10.335, 5.825, 18.399], [2.254, 4.412, 22.219], [4.919, 9.658, 23.317], [6.384, 2.663, 21.931], [1.139, 9.661, 21.935], [9.49, 4.173, 17.538], [1.255, 0.899, 17.166], [6.065, 4.408, 23.749], [7.794, 5.729, 17.89], [8.913, 2.666, 21.737], [4.916, 6.159, 23.325], [2.251, 0.913, 22.218], [3.664, 2.669, 21.739], [8.778, 6.394, 19.612], [7.506, 7.91, 22.219], [1.259, 2.025, 18.877], [1.135, 6.16, 21.928], [3.625, 10.296, 15.467], [4.934, 4.61, 20.241], [4.925, 7.832, 19.427], [6.346, 4.296, 18.748], [8.871, 4.418, 23.695], [3.667, 9.658, 21.733], [1.134, 2.661, 21.928], [1.066, 3.506, 17.28], [0.852, 8.032, 16.38], [10.196, 8.141, 19.397], [7.585, 2.998, 17.719], [1.811, 9.846, 16.149], [2.584, 9.072, 17.897], [10.166, 9.66, 23.324], [3.927, 6.226, 19.62], [0.816, 7.908, 23.745], [0.81, 0.913, 23.746], [4.916, 2.661, 23.324], [2.767, 3.421, 19.278], [0.814, 4.409, 23.745], [7.754, 4.66, 20.152], [3.623, 7.912, 23.687], [9.087, 9.771, 19.66], [10.165, 2.661, 23.322], [3.618, 9.567, 19.585], [6.527, 0.688, 16.408], [4.897, 1.304, 15.328], [6.39, 9.659, 21.925], [8.913, 6.163, 21.736], [9.389, 4.293, 15.577], [2.443, 4.829, 15.342], [3.67, 2.341, 14.071], [9.961, 3.032, 19.194], [7.516, 7.233, 12.188], [0.773, 8.13, 10.891], [9.285, 2.051, 20.21], [6.851, 4.584, 14.747], [4.15, 3.156, 20.092], [8.032, 0.3, 16.493], [6.164, 8.072, 17.144], [0.854, 2.598, 14.801], [5.071, 3.662, 12.305], [4.933, 5.331, 17.71], [0.855, 6.609, 14.132], [9.111, 0.556, 15.525]]}, "structure_after_r2SCAN": {"cell_angstrom": [10.5, 10.5, 29.0], "elements": "Si Si O O Si O O Si O Si Si Si O O O O Si Si O O O O Si O O O O O Si O Si O O O O O Si O Si O Si O O O O O O O O O Si O Si Si Si Si O Si O O O O O Si Si O O O O O O Si O O O O O O Hf O O O O O Hf O O Hf O Hf O O Hf O O O Hf Hf O Hf Hf O O Hf O O O O Hf Hf O Hf Hf Hf O O O O Hf O O O O O O O Hf O Hf Hf O O Hf O O O O Hf Hf Hf O Hf O O O O O O O Be Be Ra Be Be Ra Ra O O Ra O", "tags": "1001111011100101110100101010010110101001110001111110100011100001001110101122122121122222211111211212222112122221212111122211111121222121212111221111111111111111", "positions_angstrom": [[9.178, 3.703, 11.751], [10.06, 7.42, 6.35], [2.42, 7.739, 7.488], [3.704, 7.869, 9.713], [7.136, 8.168, 13.476], [0.863, 3.36, 9.658], [6.467, 4.913, 10.577], [6.4, 3.985, 6.896], [5.544, 9.808, 10.374], [3.943, 2.392, 12.527], [7.531, 1.449, 12.682], [7.18, 6.887, 6.043], [9.618, 8.591, 7.402], [6.362, 1.558, 13.799], [2.889, 2.609, 8.412], [0.877, 9.155, 9.8], [1.304, 2.509, 10.975], [7.744, 4.761, 9.594], [6.654, 5.325, 5.954], [9.946, 7.734, 11.54], [2.307, 5.9, 5.692], [6.117, 7.909, 5.313], [4.992, 4.821, 11.194], [0.992, 3.598, 6.886], [4.092, 4.245, 10.025], [8.722, 7.001, 5.484], [8.561, 8.753, 14.119], [6.251, 1.048, 8.46], [8.091, 9.01, 7.766], [8.693, 3.604, 10.224], [3.432, 8.661, 8.338], [4.432, 0.924, 12.004], [6.454, 7.268, 14.591], [0.709, 1.144, 8.334], [0.068, 2.893, 11.998], [4.889, 4.062, 7.466], [8.795, 6.687, 11.383], [2.571, 5.163, 8.167], [4.986, 8.916, 5.938], [1.902, 7.246, 11.561], [1.465, 0.022, 9.278], [0.533, 9.956, 14.371], [0.806, 8.001, 5.446], [0.138, 6.085, 7.11], [6.625, 2.439, 6.315], [6.246, 9.467, 12.929], [7.194, 1.131, 11.077], [9.276, 5.273, 12.199], [1.607, 0.96, 10.645], [8.497, 6.186, 9.851], [3.444, 7.506, 11.258], [2.778, 10.134, 8.331], [9.421, 10.157, 14.232], [1.266, 2.675, 8.221], [3.678, 4.028, 8.532], [6.469, 0.862, 6.835], [4.396, 6.232, 11.698], [5.025, 9.902, 11.907], [8.089, 3.019, 12.727], [7.447, 4.266, 8.095], [7.717, 10.283, 6.779], [4.834, 8.659, 7.544], [3.55, 8.438, 5.251], [6.759, 0.201, 9.788], [1.484, 5.181, 6.941], [7.299, 7.582, 7.529], [2.596, 2.968, 11.811], [7.88, 9.629, 9.261], [8.87, 0.554, 12.969], [5.354, 0.035, 5.91], [3.879, 8.801, 12.148], [2.321, 7.546, 5.873], [10.296, 0.792, 19.949], [4.382, 2.767, 16.517], [3.579, 4.442, 23.708], [6.024, 7.936, 23.755], [5.335, 2.531, 19.249], [6.344, 6.184, 21.943], [7.461, 0.937, 22.223], [2.345, 7.791, 20.112], [3.623, 6.181, 21.747], [8.132, 10.165, 17.902], [2.471, 0.765, 20.029], [8.878, 9.684, 21.746], [7.461, 4.436, 22.229], [8.832, 7.937, 23.704], [3.578, 0.937, 23.698], [2.212, 7.934, 22.225], [6.019, 0.932, 23.748], [3.011, 4.283, 17.089], [5.135, 10.354, 18.693], [2.499, 5.995, 18.158], [6.526, 1.214, 18.447], [7.688, 8.058, 20.058], [8.825, 0.939, 23.7], [7.762, 1.069, 20.099], [1.18, 7.464, 18.283], [10.126, 6.184, 23.332], [10.315, 5.821, 18.461], [2.212, 4.436, 22.229], [4.877, 9.682, 23.327], [6.343, 2.687, 21.941], [1.098, 9.685, 21.945], [9.468, 4.202, 17.545], [1.213, 0.878, 17.175], [6.023, 4.432, 23.759], [7.773, 5.759, 17.909], [8.871, 2.69, 21.747], [4.875, 6.183, 23.335], [2.209, 0.936, 22.227], [3.622, 2.692, 21.748], [8.736, 6.421, 19.612], [7.464, 7.934, 22.228], [1.206, 2.029, 18.873], [1.093, 6.184, 21.938], [3.608, 10.251, 15.519], [4.902, 4.632, 20.259], [4.864, 7.856, 19.456], [6.302, 4.327, 18.751], [8.83, 4.442, 23.705], [3.625, 9.682, 21.742], [1.092, 2.685, 21.938], [1.041, 3.49, 17.299], [0.836, 8.012, 16.392], [10.135, 8.176, 19.357], [7.519, 3.041, 17.672], [1.773, 9.826, 16.163], [2.539, 9.079, 17.923], [10.124, 9.684, 23.334], [3.881, 6.247, 19.624], [0.774, 7.932, 23.755], [0.768, 0.936, 23.756], [4.874, 2.685, 23.334], [2.734, 3.408, 19.297], [0.772, 4.432, 23.755], [7.704, 4.687, 20.163], [3.581, 7.935, 23.697], [9.028, 9.787, 19.669], [10.123, 2.685, 23.332], [3.571, 9.585, 19.59], [6.474, 0.661, 16.405], [4.842, 1.28, 15.329], [6.348, 9.683, 21.935], [8.871, 6.187, 21.746], [9.401, 4.367, 15.598], [2.435, 4.866, 15.373], [3.561, 2.219, 14.052], [9.888, 3.009, 19.177], [7.486, 7.226, 12.174], [0.764, 8.096, 10.88], [9.232, 2.04, 20.213], [6.814, 4.546, 14.854], [4.118, 3.181, 20.101], [7.976, 0.284, 16.496], [6.098, 8.123, 17.159], [0.815, 2.568, 14.787], [5.001, 3.663, 12.35], [4.893, 5.375, 17.73], [0.722, 6.588, 14.139], [9.049, 0.54, 15.522]]}, "run_times": ["melt and quench of 2 cells with the learned potential PET-MAD, 64 runs (160 atoms): 2,158 to 6,108 s each on 4 vCPUs (AMD EPYC, Intel Xeon).", "r²SCAN relaxation, 128 runs (160 atoms): 242 to 1,417 s each on 16 vCPUs (AMD EPYC, Intel Xeon).", "HSE06 single point, 4 runs (160 atoms): 644 to 973 s each on 16 vCPUs (AMD EPYC, Intel Xeon)."]}